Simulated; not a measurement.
{"capacitor": "A film of wurtzite AlN (0001), 8 cation planes thick, at the polar bulk's lattice, between Cr(110) electrodes", "model": "It's a periodic stack at 0 K, which starts as one domain with abrupt, coherent interfaces, though the search may move their outermost anions. One slab of the electrode joins the film's top to the next image's bottom, which shorts the capacitor. The cell's area is 50.0 Å², each plane has 6 of the film's cations, and the electrodes are strained onto it. Unless a change is named, the film starts stoichiometric, in whole bilayers. Polarisation is counted from the flat, layered form's, so it points to the metal-polar face.", "method": "Plane-wave PAW DFT in VASP 6.6.1 at 520 eV, with 3 irreducible k-points, Gaussian smearing of 0.15 eV and no spin. For each face the learned potential PET-MAD proposed structures, from a basin-hopping search of the registry and the outermost atoms' places, at one orientation of the electrode. Where it found several low ones, they were ranked by three DFT steps each, in a film of 6 cation planes whose middle was held as in the bulk. The whole stack's atoms and its third cell vector were then relaxed in r²SCAN+rVV10, with PET-MAD proposing the steps. Every other method is a single point on that structure. A barrier is the distance from the Fermi level to the film's band edge, extrapolated to its outermost cations along the straight line of the electrostatic potential at its middle's atoms, whose slope is the field. In a polar (001) fluorite that line is fitted with a tail from each face, which falls to 31% a plane, so its field is the one that the middle would have without the faces' distortions. r²SCAN+rVV10's edges are those of a crystal that repeats the film's middle, on a Γ-centred mesh and without spin–orbit coupling. Each other method's edges are those, moved by its difference from r²SCAN+rVV10 in the bulk. r²SCAN+rVV10, PBEsol, LDA and RPBE, whose gaps are too small, are each self-consistent in the whole stack. The values with HSE06's edges keep r²SCAN+rVV10's potential and Fermi level in the stack. The polarisation is the Berry phase of the crystal that repeats the middle, and the displacement field adds the electrons' response to the film's field, by PBEsol's optical permittivity. A layer's offset is null where it lacks a fifth or more of the bulk's anions. A contact is a pair within 1.2 times the sum of its covalent radii, and isn't a bond where anions lie between two metals.", "known_errors": "These ideal interfaces miss our marks against measured ones, which are rough, oxidised and full of defects. Our 52 barriers with HSE06's edges are a mean of 0.6 eV (28%) off, counting three that we couldn't calculate as wholly wrong, and their changes between electrodes 0.47 eV (94%), with 71% of signs right. In GaN the Fermi level always came out too near the valence band, by up to 1.2 eV. In our own tests, HSE06 in the whole stack differed from its edges alone by a mean of 0.15 eV, and by up to 0.7 (25%). An electrode twice as thick moved two stacks' barriers by up to 0.07 eV (3%), and Quantum ESPRESSO matched VASP's PBEsol barriers to a mean of 0.01 eV (under 1%). The barriers' changes on switching also miss our mark. Eight are a mean of 0.7 eV (130%) from measured ones, which is worse than guessing no change. SrRuO₃'s screening length on BaTiO₃ is 2.1 and 3.4 times two measured ones. An electrode twice as thick moved two stacks' changes by 0.05 eV (14 and 10%). Faces of nearly the same energy can have very different barriers, and the search can miss a lower one. Between HfO₂, Hf₀.₅Zr₀.₅O₂ and ZrO₂ on one electrode, beyond the usual shift between those films, 30% of the barriers differed by over 0.25 eV (14% of their mean), and the worst by 2.5 eV, which can reverse the change on switching. So such a difference may come from the face that was found, and not from the film or electrode.", "the_film's_bulk": {"lattice": "stress-free", "atoms_in_its_cell": 4, "that_cell's_r²SCAN+rVV10_edges_A": [3.101, 3.101, 4.968], "angles_deg": [90.0, 90.0, 120.0], "gaps_eV": {"r²SCAN+rVV10": 4.93, "PBEsol": 4.22, "LDA": 4.32, "RPBE": 4.34, "TASK": 6.01, "HSE06": 5.67}, "the_polar_phase's_r²SCAN+rVV10_polarisation_across_the_film_uC_per_cm2": 135.2, "its_PBEsol_optical_permittivity": 4.7}, "the_electrodes": {"crystal": "bcc Cr", "face": "Cr(110)", "r²SCAN+rVV10_bulk_a_b_c_A": [2.82, 2.82, 2.82], "principal_strains_to_fit_the_film_percent": [2.3, -3.5], "atomic_planes": 5, "atoms_in_its_first_plane": {"Cr": 9}}, "on_switching": {"about": "The downward state is the upward one inverted. Each polarity has its own lowest interfaces, so these include any change in their bonding or registry, which a real electrode may not follow. The effective screening length is ε₀ times the barrier's change over the displacement field's, and is negative where that bonding outweighs the imperfect screening.", "either_electrode": {"electron_barrier_with_the_polarisation_pointing_away_less_towards_it_eV": {"r²SCAN+rVV10": -0.83, "PBEsol": -0.75, "LDA": -0.71, "RPBE": -0.77, "the_methods_agree_in_sign": "yes", "PBEsol_on_a_finer_k-mesh": -0.76, "r²SCAN+rVV10_with_spin": -0.88}, "r²SCAN+rVV10_effective_screening_length_A": -0.026}}, "polarised_upwards": {"outcome": "It stays polar, with 102% of the bulk's polarisation across its middle.", "between_the_outermost_cation_planes_A": 17.45, "barriers_at_the_bottom_and_top_eV": {"HSE06's edges on r²SCAN+rVV10's line-up": {"for_electrons": [2.24, 3.07], "for_holes": [3.45, 2.63]}, "r²SCAN+rVV10": {"for_electrons": [2.15, 2.97], "for_holes": [2.8, 1.98]}, "PBEsol": {"for_electrons": [1.72, 2.47], "for_holes": [2.52, 1.77]}, "LDA": {"for_electrons": [1.84, 2.55], "for_holes": [2.5, 1.8]}, "RPBE": {"for_electrons": [1.79, 2.56], "for_holes": [2.57, 1.8]}, "PBEsol_on_a_finer_k-mesh": {"for_electrons": [1.72, 2.48], "for_holes": [2.52, 1.76]}, "r²SCAN+rVV10_with_spin": {"for_electrons": [2.12, 3.01], "for_holes": [2.83, 1.94]}}, "upward_field_in_the_film_MV_per_cm": {"r²SCAN+rVV10": 4.7, "PBEsol": 4.3, "LDA": 4.0, "RPBE": 4.4}, "r²SCAN+rVV10_in_the_middle": {"upward_polarisation_of_its_structure_at_no_field_uC_per_cm2": 137.2, "upward_displacement_field_uC_per_cm2": 139.2, "strain_across_the_film_percent": 0.2}, "r²SCAN+rVV10_cation_planes_from_the_bottom": {"height_A": [0.0, 2.49, 4.97, 7.46, 9.95, 12.44, 14.92, 17.45], "cations'_offset_above_their_layer's_anions_A": [0.6, 0.6, 0.6, 0.6, 0.6, 0.6, 0.6, 0.64], "that_offset_in_the_bulk_A": [0.59, 0.59, 0.59, 0.59, 0.59, 0.59, 0.59, 0.59], "states_at_the_Fermi_level_per_eV_and_cation": [0.013, 0.00093, 9.8e-05, 1.8e-05, 8.1e-05, 0.00069, 0.0059, 0.03], "cations'_mean_Bader_charge_e": [2.38, 2.4, 2.39, 2.4, 2.4, 2.4, 2.39, 2.15]}, "r²SCAN+rVV10_interfaces": {"bottom": {"outermost_cations_to_the_electrode's_first_plane_A": 2.47, "that_plane's_buckling_A": 0.48, "outermost_non-metals'_heights_beyond_those_cations_A": {"N": [0.43, 0.58, 0.59, 0.62, 0.66, 0.69]}, "contacts_from_the_film_to_the_electrode": [{"pair": "N–Cr", "per_nm2": 24.0, "shortest_and_mean_A": [1.97, 2.21]}, {"pair": "Al–Cr", "per_nm2": 26.0, "shortest_and_mean_A": [2.67, 2.81]}], "Bader_charge_of_the_electrode's_nearer_half_e_per_nm2": 4.76, "outermost_non-metals'_mean_Bader_charges_e": {"N": -2.21}, "search": "Of 192 structures relaxed on PET-MAD, no other was distinct and low enough to try in DFT."}, "top": {"outermost_cations_to_the_electrode's_first_plane_A": 2.48, "that_plane's_buckling_A": 0.29, "outermost_non-metals'_heights_beyond_those_cations_A": {"N": [-0.65, -0.64, -0.64, -0.64, -0.64, -0.63]}, "contacts_from_the_film_to_the_electrode": [{"pair": "Al–Cr", "per_nm2": 26.0, "shortest_and_mean_A": [2.63, 2.83]}], "Bader_charge_of_the_electrode's_nearer_half_e_per_nm2": -4.01, "outermost_non-metals'_mean_Bader_charges_e": {"N": -2.39}, "search": "PET-MAD relaxed 192 structures, and DFT tried 3. In J/m² over the chosen one they had 0.00, 0.48, 0.00 in r²SCAN+rVV10, roughly, and -0.21, -0.03, 0.00 on PET-MAD."}}, "r²SCAN+rVV10_structure": {"formula": "N48Al48Cr45", "cell_A": [[-6.201, 0.0, 0.0], [1.55, -8.056, 0.0], [1.955, 2.786, 30.349]], "only_these_atoms_are_printed": "those from 0.7 Å inside the outermost cations' planes to 3.7 Å outside", "atoms_x_y_z_A": "Cr -1.07 -2.48 -2.59; Cr -0.84 -5.19 -2.56; Cr -5.09 -3.59 -2.55; Cr -5.62 -0.88 -2.53; Cr -2.49 -7.07 -2.53; Cr -0.20 -7.85 -2.52; Cr -2.88 -4.33 -2.46; Cr -3.31 -1.66 -2.39; Cr -4.72 -6.23 -2.11; N -4.59 -4.46 -0.69; N -0.07 -1.78 -0.66; N -1.56 -4.45 -0.62; N 0.06 -7.08 -0.59; N -3.18 -7.10 -0.58; N -3.14 -1.74 -0.43; Al -1.57 -7.98 -0.07; Al -4.69 -2.65 -0.03; Al 0.01 -5.30 0.01; Al -1.60 -2.66 0.02; Al -0.03 -0.01 0.03; Al -3.07 -5.34 0.04; N -3.12 -5.32 16.81; N -0.02 -5.32 16.81; N -1.57 -2.64 16.81; N -4.67 -2.63 16.82; N -1.55 -8.02 16.82; N -4.66 -8.00 16.83; Al -3.09 -7.11 17.44; Al -1.57 -4.43 17.44; Al -0.01 -1.73 17.44; Al -3.11 -1.77 17.45; Al -4.68 -4.41 17.46; Al -0.01 -7.11 17.48; Cr -4.88 -2.48 19.81; Cr -3.16 -0.59 19.87; Cr -3.95 -7.85 19.89; Cr -2.13 -6.06 19.90; Cr -0.39 -4.30 19.92; Cr -2.67 -3.38 19.93; Cr -0.95 -1.59 19.97; Cr -4.37 -5.19 20.01; Cr 0.10 -6.92 20.10"}}, "run_times": ["r²SCAN+rVV10 relaxation of the film's bulk crystal in VASP (4 atoms): 126 s on 32 vCPUs (AMD EPYC).", "r²SCAN+rVV10, PBEsol, LDA, RPBE, TASK band edges of the film's bulk crystal in VASP (4 atoms): 22 s on 32 vCPUs (AMD EPYC).", "HSE06 band edges of the film's bulk crystal in VASP (4 atoms): 49 s on 32 vCPUs (AMD EPYC).", "r²SCAN+rVV10 Berry phases and PBEsol optical permittivity of the film's bulk crystal in VASP (4 atoms): 206 s on 32 vCPUs (Intel Xeon).", "r²SCAN+rVV10 relaxation of an electrode's bulk crystal in VASP (2 atoms): 142 s on 16 vCPUs (AMD EPYC).", "search for an interface's structure with the learned potential PET-MAD, 2 runs (93 atoms): 354 to 362 s each on 32 vCPUs (Intel Xeon).", "first relaxation of a capacitor with the learned potential PET-MAD, 4 runs (117 to 141 atoms): 15 to 27 s each on 8 vCPUs (AMD EPYC).", "r²SCAN+rVV10 relaxation of a capacitor in VASP, with steps from PET-MAD, 4 runs (117 to 141 atoms): 1,438 to 2,742 s each on 32 vCPUs (AMD EPYC, Intel Xeon).", "r²SCAN+rVV10 single point of a capacitor in VASP, with Bader charges by critic2 (141 atoms): 951 s on 32 vCPUs (Intel Xeon).", "PBEsol, LDA, RPBE single points of a capacitor in VASP (141 atoms): 1,245 s on 32 vCPUs (AMD EPYC).", "PBEsol single point of a capacitor in VASP (141 atoms): 1,258 s on 32 vCPUs (AMD EPYC).", "r²SCAN+rVV10 single point of a capacitor with spin in VASP (141 atoms): 13,108 s on 32 vCPUs (AMD EPYC).", "r²SCAN+rVV10 single point of a capacitor with spin in VASP, with no result: 12,567 s on 32 vCPUs (Intel Xeon).", "single points of a capacitor in VASP, with no result: 1,847 s on 32 vCPUs (AMD EPYC).", "r²SCAN+rVV10 band edges and Berry phase of a crystal that repeats the film's middle in VASP (4 atoms): 51 s on 32 vCPUs (AMD EPYC)."]}